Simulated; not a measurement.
{"formula": "SrFe2(SO3)4", "space_group": "P2/m", "property": "band gap", "method": {"name": "HSE06, without phonons or spin–orbit coupling", "program": "dft", "known_error": "In our tests on 44 magnetic insulators of 3d metals, HSE06 missed the measured gap, mostly an edge of absorption, by 0.7 eV on average, and was usually too wide."}, "notes": ["Whether the gap is direct is judged in the zone of the magnetic cell, which is twice as large as the crystal's primitive cell and folds its bands.", "Excitations within a partly filled d shell can absorb light far below this gap.", "The remaining notes are on the crystal's structure and ground state.", "r²SCAN+U can choose the wrong magnetic order, or give one to a crystal that really has none."], "structure": {"cell": {"a": 7.029, "b": 5.217, "c": 7.137, "beta": 91.8}, "sites": [["Sr", "1a", 0, 0, 0], ["Fe", "1c", 0, 0, 0.5], ["Fe", "1e", 0.5, 0.5, 0], ["S", "2m", 0.3942, 0, 0.7779], ["S", "2n", 0.2012, 0.5, 0.3702], ["O", "2m", 0.2664, 0, 0.6024], ["O", "2n", 0.3671, 0.5, 0.2411], ["O", "4o", 0.077, 0.2665, 0.3049], ["O", "4o", 0.3193, 0.2274, 0.8967]], "relaxed_in": "r²SCAN+U (U = 2.5 eV on Fe)", "starting_structure": "a calculated one from the Open Quantum Materials Database"}, "values": {"band_gap_eV": 2.88, "gap_type": "indirect, but nearly direct", "least_direct_gap_eV": 2.9, "sizes_of_the_largest_moments_within_atomic_spheres_μB": {"Fe": 4.07}}, "ground_state": {"method": "r²SCAN+U", "program": "dft", "energy_above_hull_meV_per_atom": 158, "band_gap_eV": 1.97, "magnetic_order": "antiferromagnetic"}, "run_times": {"this_property": ["HSE06 single point with band energies (38 atoms, 18 k-points, bands at 7 k-points, spin-polarised): 83 s on 32 vCPUs (AMD EPYC)."]}}